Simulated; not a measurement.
{"formula": "MgZn2As2", "space_group": "P-3m1", "property": "relaxed structure and formation energy", "method": {"name": "r²SCAN", "program": "dft", "known_error": "On compounds other than oxides and halides in our tests, it missed measured formation enthalpies by 0.06 eV per atom and volumes by 1.6% on average. Its competing phases and elements may have used one too. Put on one zero, their energies agreed within 0.13 meV per atom in nine of ten, but about one magnetic run in fifty ended in another state."}, "notes": ["A learned potential took the relaxation's first steps, and DFT finished it. No distortion of lower symmetry was looked for, except any that an order of spins or orbitals brings, so the crystal may be unstable against one.", "The hull is built from a list of measured and predicted phases of these elements, in the same method. Most of those were relaxed by a learned potential and then loosely by DFT, which in a few left the potential's cell as it was.", "The formation energy is relative to hcp Mg, hcp Zn and black As (not its usual form)."], "caution": "Some of these results are doubtful; see the notes after them.", "structure": {"cell": {"a": 4.05, "c": 6.688}, "sites": [["Mg", "1a", 0, 0, 0], ["Zn", "2d", "1/3", "2/3", 0.3732], ["As", "2d", "1/3", "2/3", 0.7605]], "relaxed_in": "r²SCAN", "before_relaxation": {"source": "a calculated one, made by putting other elements into a structure from the Materials Project or the Crystallography Open Database and relaxing it with the learned potential PET-OMat", "space_group": "P-3m1", "cell": {"a": 4.111, "c": 6.718}, "sites": [["Mg", "1a", 0, 0, 0], ["Zn", "2d", "1/3", "2/3", 0.3723], ["As", "2d", "1/3", "2/3", 0.763]]}}, "values": {"formation_energy_eV_per_atom": -0.433, "energy_above_hull_meV_per_atom": 0, "cohesive_energy_eV_per_atom": 2.51, "band_gap_eV": 0.49, "gap_is_direct": false, "least_direct_gap_eV": 1.23, "density_g_per_cm3": 5.33, "volume_Å3_per_atom": 19.0, "magnetic_order": "none", "dimensions_of_bonding": 3, "is_polar": false, "nearest_neighbours_Å": {"Zn–As": 2.5, "Mg–As": 2.83}, "neighbours": {"Mg": "6 As at 2.83 Å [MgAs₆ octahedron]", "Zn": "4 As (3 at 2.50 and 1 at 2.59 Å) and 3 Zn at 2.89 Å [ZnAs₄ tetrahedron]", "As": "4 Zn (3 at 2.50 and 1 at 2.59 Å) and 3 Mg at 2.83 Å"}, "shortest_distances_of_other_pairs_Å": {"Mg–Zn": 3.42}, "lowest_mixture_of_other_formulas": [{"formula": "Zn3As2", "space_group": "I4_1/acd", "share_of_atoms": 0.5, "formation_energy_eV_per_atom": -0.221, "structure_is_from": "the Materials Project"}, {"formula": "Mg2ZnAs2", "space_group": "P3m1", "share_of_atoms": 0.5, "formation_energy_eV_per_atom": -0.604, "structure_is_from": "the Materials Project"}], "energy_above_that_mixture_meV_per_atom": -20}, "notes_on_the_results": {"notes": ["With a gap as narrow as this crystal's, r²SCAN can put the wrong valley lowest, as it does in Ge.", "Through its 6 As, Mg shares edges with 6 Mg and 6 Zn, and corners with 12 Zn. Through its 4 As, Zn shares edges with 3 Mg and 3 Zn, and corners with 6 Mg and 6 Zn (Zn–As–Zn 108°).", "Learned potentials relaxed some other structures of this formula and put them higher, and DFT didn't calculate them. The nearest is in space group Pnma, and is estimated to lie about 120 meV per atom higher.", "The relaxed crystal is itself among the listed phases, one built by analogy with a form of CaZn₂As₂.", "No moments survive from a start with parallel spins.", "The band gap is indirect, from Γ to a point near k = (0.41, 0, 0.34). The least direct gap lies at Γ. Here k is in the reciprocal axes of the conventional cell.", "In r²SCAN, a gap as narrow as this crystal's is often half the real one, or less."]}, "run_times": {"relaxation_and_ground_state": ["The learned potential PET-MAD, first guess at the structure, which DFT may not use (5 atoms): 10 s on 4 vCPUs (AMD EPYC).", "r²SCAN single point, 3 runs (5 atoms): from 4 s (450 k-points) to 7 s (144 k-points, spin-polarised) on 4 vCPUs (AMD EPYC), summing to 17 s.", "r²SCAN relaxation (5 atoms, 240 k-points, 4 steps): 5 s on 4 vCPUs (AMD EPYC).", "r²SCAN single point with band energies, 2 runs (5 atoms, 288 k-points): 7 s (bands at 33 k-points) and 11 s (bands at 174 k-points) on 4 vCPUs (AMD EPYC).", "Together these used 3.3 vCPU-minutes."]}}